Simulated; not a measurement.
{"film": "amorphous InGaZnO₄", "defect": "an oxygen vacancy", "method": "Plane-wave PAW DFT in VASP 6.6.1, with the potentials In_d, Ga_d_GW, Zn, O and H, at 450 eV, in a periodic amorphous cell of about 72 metal atoms, made self-consistent at the one k-point (¼, ¼, ¼). Each run begins with a rough one in PBEsol, which in a charged cell gives a BRMIX warning, as it starts from neutral atoms. Every run is a single point at a structure that r²SCAN relaxed in our DFT code, in a cell that a learned potential had quenched. A defect's structure is a minimum from a search about one site. It needn't be the lowest there, nor its charge the stable one. The cell has one defect for about 100 O, and a uniform background cancels any charge. Its O are matched to the perfect film's by the least movement, which also names any vacant site, and a distance from the defect is from the nearest of that site and its H. r²SCAN and LAK are meta-GGAs, and HSE06 is a screened hybrid. A hyperfine coupling, as ESR or ENDOR sees it, is between the cell's one unpaired electron and a nucleus, with the atoms at rest, scalar relativity and no spin–orbit coupling. It has an isotropic (Fermi contact) part and a dipolar one, and its principal values include both. The core's polarisation is included for O, and left out for the metals. The nuclear g-factors are 5.586 for ¹H, −0.758 for ¹⁷O, 1.231 for ¹¹⁵In, 1.344 for ⁶⁹Ga and 0.350 for ⁶⁷Zn, from PySCF's table. An atom's spin is that within its own sphere, so the atoms' spins add up to less than one, and H's small sphere holds only about 37% of a neutral H atom's. The spread is the share of the atoms over which the spin lies, by the participation ratio of their spins' sizes. The pattern's standard deviation is that in field of all the ESR lines together, resolved splittings included, from the couplings of all the cell's In, Ga and H, taken as those isotopes, over all directions, at a g of 2 and in a much greater field. It isn't one line's width, and where one nucleus gives most of it, ESR may see separate lines. In, Ga and Zn count as bonded to O within 2.65, 2.35 and 2.5 Å, and to H within 2.45, 2.2 and 2.25, and H to O within 1.3.", "film's_making": "The film is modelled by 8 cubic, periodic and stoichiometric cells of 168 atoms, with no surface and no hydrogen of their own. A learned potential cooled each from a melt, at 10 K/ps from 1,900 to 700 K, at no pressure. r²SCAN relaxed the cells to zero pressure, though a cube keeps a shear stress of about 1 GPa, and aged them: it put a vacancy (neutral, and +2) or a proton at each O, or a hydride beside each metal atom, relaxed, undid that and relaxed again, and kept any form that was over 0.04 eV lower with no O–O or metal–metal bond. A wider search can still find lower ones. A sputtered or ALD film isn't made so, and its structure may differ.", "known_errors": "Such a form is almost never the stable one, and many sites have none. Of about 2,100, 99% lay over the mean of the two neighbouring charges in HSE06, and a neutral H atom by 1.7 to 3.2 eV. In eight small radicals in r²SCAN, each element's largest principal values were on average within 3% of those of PySCF with all electrons. In another, whose spin lies in a p orbital of O, r²SCAN's isotropic part there was 50% too large, and HSE06's 4%. At a Zn with spin in its d shell, the core's term that is left out can exceed the isotropic coupling. In six defects' cells in r²SCAN, four k-points moved the largest isotropic coupling by at most 3%, though in three the gap closed, so a larger cell, which wasn't tried, might not hold the electron so. LAK's and HSE06's values are at r²SCAN's structure, and would differ at their own. No second code has repeated a film.", "lab_check": "Against the largest principal values at ten nuclei, of interstitial Zn in ZnSe, H in CaF₂, muonium in MgO and the radicals ZnH, GaO and InO, HSE06's median miss was 5%, with eight within 30%, which passes our bars of 15% and three quarters. r²SCAN's was 5%, and LAK's 6%. But the only Ga and In among them, in GaO and InO, were 46 and 68% too small in HSE06, 30 and 44% in r²SCAN, and 10 and 12% in LAK. We found no measured coupling of a vacancy, or in a film.", "series": "Hyperfine couplings: oxygen vacancies in amorphous InGaZnO₄", "cell": {"name": "cell 2, site 148", "atoms_with_no_defect": "In24 Ga24 Zn24 O96", "side_Å": 12.93, "film's_density_g/cm³": 5.84}, "charge": "+1", "metals_about_the_vacant_site_in_the_perfect_film": "In2GaZn", "atoms_within_4_Å_of_the_defect_or_described_below,_by_their_numbers_in_this_cell,_xyz_in_Å": "the vacant site: 0.00 0.00 0.00; Zn 64: -2.10 0.65 -0.45; In 5: -1.00 -1.04 1.74; In 13: 0.37 -1.72 -1.55; Ga 24: 1.85 1.20 -1.07; O 146: -1.52 -0.78 -1.85; O 142: 0.14 -2.53 0.37; O 112: 0.96 0.21 -2.37; O 93: 2.11 1.32 0.74; O 126: -1.57 2.37 0.31; Zn 55: -0.84 0.63 -3.15; O 120: 1.14 2.90 -1.19; O 115: 0.37 -0.75 3.34; O 78: -3.36 -0.23 0.82; Ga 33: -0.70 3.37 -1.00; O 135: -1.44 2.31 -2.40; O 131: 2.38 -2.62 -1.34; O 129: 3.45 0.30 -1.57; Zn 53: 1.18 1.08 3.60; In 4: 1.64 3.48 0.99; In 2: -3.99 -1.36 4.28", "about_this_form": ["This form is a minimum in r²SCAN, but not in HSE06. Relaxing it in HSE06 in our DFT code led to another structure, with a move of 0.6 Å and a formation energy about 0.1 eV lower, whose highest electron lies in the conduction band. All values here, HSE06's included, are at r²SCAN's structure.", "In r²SCAN this form's highest filled level lies over the conduction edge or within 0.6 eV of it, so in a larger cell the band may take its electrons."], "electrons": "one more than O²⁻, OH⁻, H⁻ and H₂ need", "energy_over_the_mean_of_the_two_neighbouring_charges'_forms_in_HSE06_in_dft,_which_is_positive_if_this_form_is_never_the_stable_one_eV": 0.4, "spin's_spread": {"r²SCAN": 0.043, "LAK": 0.039, "HSE06": 0.032}, "atom_with_the_most_spin_in_its_sphere": {"r²SCAN": "In 5", "LAK": "In 5", "HSE06": "In 5"}, "nuclei,_which_are_any_H_and_the_atoms_with_the_most_spin_or_contact_density": [{"nucleus": "¹¹⁵In of atom 5", "neighbours": "O at 2.13, 2.17, 2.20 and 2.32 Å; nearest metal Zn at 2.97 Å", "from_the_defect_Å": 2.26, "in_the_perfect_film": "O at 2.12, 2.18, 2.18, 2.20, 2.27 and 2.30 Å; nearest metal Zn at 3.08 Å", "moved_from_there_Å": 0.16, "spin_in_s,_p_and_d": {"r²SCAN": "0.147 0.074 0.001", "LAK": "0.160 0.083 -0.003", "HSE06": "0.179 0.076 0.003"}, "isotropic_coupling_MHz": {"r²SCAN": 4638, "LAK": 4789, "HSE06": 5117}, "principal_values_MHz": {"r²SCAN": [4562, 4565, 4787], "LAK": [4704, 4708, 4956], "HSE06": [5033, 5036, 5282]}}, {"nucleus": "¹⁷O of atom 142", "neighbours_(and_how_many_O_each_metal_has)": "Zn at 2.07 Å (4 O), In at 2.10 Å (5 O), In at 2.18 Å (5 O), In at 2.32 Å (4 O)", "from_the_defect_Å": 2.56, "in_the_perfect_film": "Zn at 2.02 Å (4 O), In at 2.13 Å (5 O), In at 2.14 Å (6 O), In at 2.27 Å (6 O)", "moved_from_there_Å": 0.19, "spin_in_s,_p_and_d": {"r²SCAN": "0.010 0.052 0.000", "LAK": "0.010 0.058 0.000", "HSE06": "0.011 0.050 0.000"}, "isotropic_coupling_MHz": {"r²SCAN": -93, "LAK": -94, "HSE06": -100}, "principal_values_MHz": {"r²SCAN": [-82, -83, -113], "LAK": [-83, -84, -114], "HSE06": [-89, -89, -121]}}, {"nucleus": "¹⁷O of atom 78", "neighbours_(and_how_many_O_each_metal_has)": "Zn at 1.97 Å (5 O), Zn at 2.00 Å (4 O), In at 2.12 Å (5 O), Ga at 2.18 Å (5 O)", "from_the_defect_Å": 3.47, "in_the_perfect_film": "Zn at 1.99 Å (4 O), Zn at 1.99 Å (6 O), In at 2.11 Å (5 O), In at 2.20 Å (6 O)", "moved_from_there_Å": 0.61, "spin_in_s,_p_and_d": {"r²SCAN": "0.007 0.053 0.000", "LAK": "0.007 0.055 0.000", "HSE06": "0.007 0.054 0.000"}, "isotropic_coupling_MHz": {"r²SCAN": -60.3, "LAK": -63.5, "HSE06": -64.2}, "principal_values_MHz": {"r²SCAN": [-49.7, -50.1, -81.2], "LAK": [-53.2, -53.7, -83.6], "HSE06": [-53.2, -53.4, -86.0]}}, {"nucleus": "⁶⁷Zn of atom 64", "neighbours": "O at 1.95, 2.00, 2.00 and 2.08 Å; nearest metal In at 2.97 Å", "from_the_defect_Å": 2.24, "in_the_perfect_film": "O at 1.99, 2.05, 2.06, 2.13, 2.20 and 2.27 Å; nearest metal Zn at 2.86 Å", "moved_from_there_Å": 0.23, "spin_in_s,_p_and_d": {"r²SCAN": "0.006 0.008 0.012", "LAK": "0.005 0.007 0.013", "HSE06": "0.007 0.009 0.011"}, "isotropic_coupling_MHz": {"r²SCAN": 28.1, "LAK": 23.4, "HSE06": 30.3}, "principal_values_MHz": {"r²SCAN": [24.0, 25.6, 34.6], "LAK": [18.9, 20.7, 30.6], "HSE06": [26.3, 27.7, 37.0]}}, {"nucleus": "¹¹⁵In of atom 2", "neighbours": "O at 2.14, 2.16, 2.18, 2.19, 2.23 and 2.27 Å; nearest metal Zn at 3.08 Å", "from_the_defect_Å": 6.01, "in_the_perfect_film": "O at 2.16, 2.16, 2.17, 2.21, 2.22 and 2.23 Å; nearest metal Zn at 3.10 Å", "moved_from_there_Å": 0.1, "spin_in_s,_p_and_d": {"r²SCAN": "0.003 0.001 0.000", "LAK": "0.002 0.001 0.000", "HSE06": "0.002 0.001 0.000"}, "isotropic_coupling_MHz": {"r²SCAN": 79.2, "LAK": 63.0, "HSE06": 66.4}, "principal_values_MHz": {"r²SCAN": [78.2, 78.3, 81.2], "LAK": [61.9, 61.9, 65.3], "HSE06": [65.2, 65.3, 68.6]}}, {"nucleus": "¹¹⁵In of atom 13", "neighbours": "O at 2.06, 2.10, 2.13, 2.18 and 2.21 Å; nearest metal Zn at 3.09 Å", "from_the_defect_Å": 2.35, "in_the_perfect_film": "O at 2.09, 2.13, 2.14, 2.23, 2.25 and 2.29 Å; nearest metal Ga at 2.98 Å", "moved_from_there_Å": 0.14, "spin_in_s,_p_and_d": {"r²SCAN": "0.004 -0.001 0.000", "LAK": "0.003 -0.002 0.000", "HSE06": "0.004 -0.001 0.000"}, "isotropic_coupling_MHz": {"r²SCAN": 140, "LAK": 97, "HSE06": 117}, "principal_values_MHz": {"r²SCAN": [139, 139, 142], "LAK": [95, 96, 99], "HSE06": [115, 116, 119]}}], "ESR_pattern's_standard_deviation_mT": {"whole": {"r²SCAN": 476.4, "LAK": 491.8, "HSE06": 525.4}, "without_the_nucleus_that_adds_most": {"r²SCAN": 20.1, "LAK": 14.4, "HSE06": 16.0}}, "run_times": ["r²SCAN single point with spin, and hyperfine couplings, in VASP (167 atoms): 2,369 s on 16 vCPUs (AMD EPYC).", "LAK single point with spin, and hyperfine couplings, in VASP (167 atoms): 2,799 s on 16 vCPUs (AMD EPYC).", "HSE06 single point with spin, and hyperfine couplings, in VASP (167 atoms): 5,440 s on 32 vCPUs (Intel Xeon)."]}